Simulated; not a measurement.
{"formula": "Zr2C", "space_group": "R-3m", "property": "electric field gradients and quadrupole couplings", "method": {"name": "r²SCAN", "program": "dft", "known_error": "In our tests on 74 crystals, 83 quadrupole couplings of various elements lay typically 10% from the measured ones, and within 25% four times in five, though small ones can be far off."}, "notes": ["The gradients are for atoms at rest. Vzz is the tensor's principal value of largest size. A coupling is the size of eQVzz/h, for the isotope's tabulated quadrupole moment Q (Stone, IAEA, INDC(NDS)-0833, 2021)."], "caution": "Some of these results are doubtful; see the notes after them.", "values": {"sites": {"Zr": {"Vzz_1e21_V_per_m2": 1.33, "asymmetry": 0.0, "Vzz_axis": "along c", "isotope": "91Zr", "quadrupole_coupling_size_MHz": 5.67, "highest_NQR_line_MHz": 1.7}, "C": {"Vzz_1e21_V_per_m2": 0.51, "asymmetry": 0.0}}}, "structure": {"cell": {"a": 3.339, "c": 16.161}, "sites": [["Zr", "6c", 0, 0, 0.2559], ["C", "3a", 0, 0, 0]], "relaxed_in": "r²SCAN", "starting_structure": "a calculated one from the Alexandria database"}, "ground_state": {"method": "r²SCAN", "program": "dft", "energy_above_hull_meV_per_atom": 25, "magnetic_order": "none"}, "notes_on_the_results": {"notes": ["At C, a coarser mesh of k-points may change the gradient by up to a quarter, or by 0.04 × 10²¹ V/m² where it is small.", "The remaining notes are on the crystal's structure and ground state.", "The crystal lies 25 meV per atom above another structure of this formula, one built by analogy with a form of Ti₂C, in space group Fd-3m."]}, "run_times": {"this_property": ["r²SCAN single point with electric field gradients (3 atoms, 19,652 k-points): 11 s on 16 vCPUs (AMD EPYC).", "r²SCAN single point with electric field gradients (3 atoms, 8,000 k-points): 14 s on 4 vCPUs (AMD EPYC).", "Together these used 3.9 vCPU-minutes."]}}